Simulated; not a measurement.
{"formula": "CrN", "space_group": "I4_1md", "property": "optical response and colour of a metal", "method": {"name": "r²SCAN", "program": "dft", "known_error": "In our tests on 21 metals, its reflectance near 633 nm missed the measured one by 4 percentage points in the median, but by 19 to 28 in copper, TiN and AuAl₂, and in an earlier test by 38 in VN."}, "notes": ["The spectrum is that of independent particles, without local fields or spin–orbit coupling. The free electrons' damping isn't calculated, but taken as 0.1 eV. The transitions between bands are smeared by 0.1 eV, and their lifetimes, which would smooth peaks and dips, are left out.", "A reflectance is a flat surface's at normal incidence, and the colour is that of its mirror reflection in daylight. They and ε are means over polarisations. The film is free-standing and has that mean ε, and the sunlight is AM1.5G. The sphere is far smaller than the wavelength, and a value for a range is a mean over photon energy.", "These are the figures of the magnetic order that is given, and can change much with that order. The plasma energy and colour can be far off if the moments are false. Its magnetic order, with its orbitals, has less symmetry than the structure, and so adds to any difference between polarisations. Domains, or warmth, would average that part out.", "The remaining notes are on the crystal's structure and ground state.", "r²SCAN can give a metal moments that are too large, or that the real one lacks, and can choose the wrong order."], "caution": "Some of these results are doubtful; see the notes after them.", "values": {"unscreened_plasma_energy_of_free_electrons_eV": null, "polarisation_of_plasmon_and_onset": "none, as they are those of the mean ε", "lowest_plasmon_eV": null, "interband_onset_eV": null, "reflectance_percent": {"450 nm": 47, "550 nm": 50, "633 nm": 49, "650 nm": 49}, "permittivity_at_633_nm": {"ε1": 8.5, "ε2": 20}, "interband_ε2": {"0.5 eV": 65, "0.75 eV": 52, "1 eV": 47, "1.25 eV": 31, "1.5 eV": 25, "2 eV": 20, "3 eV": 15, "5 eV": 11}, "colour_CIELAB": {"L*": 75, "a*": -1, "b*": 3, "C*": 3}, "sunlight_absorbed_by_an_opaque_piece_percent": 46, "daylight_through_a_10_nm_film_percent": 23, "width_of_hyperbolic_range_eV": null, "absorption_of_a_small_sphere_in_water_um2_per_um3": {"400 to 700 nm": 12, "700 to 1350 nm": 4.9}, "mean_interband_ε2_from_800_to_2500_nm": 44}, "structure": {"cell": {"a": 2.665, "c": 9.294}, "sites": [["Cr", "4a", 0, 0, 0], ["N", "4a", 0, 0, 0.4164]], "relaxed_in": "r²SCAN", "starting_structure": "a calculated one from the Alexandria database"}, "ground_state": {"method": "r²SCAN", "program": "dft", "energy_above_hull_meV_per_atom": 360, "magnetic_order": "antiferromagnetic"}, "notes_on_the_results": {"notes": ["In this method it is a semimetal, whose few free carriers depend on how the Fermi level is smeared. Their plasma energy comes out about 1.2 eV (1.3 across c and 0.9 along c), which is too rough to count as a value, and the plasmon gets none either.", "Up to 8 eV, the mean ε₂ of the transitions between bands has a local peak of 69 at 0.6 eV. It is already over 1 at 0.3 eV, the lowest energy that is looked at, so no onset is given.", "At 633 nm, depending on the polarisation, the reflectance runs from 45 to 52%, a contrast of 7 points.", "Between 0.5 and 5 eV, a small sphere of it in water absorbs with its most prominent peak at 1.68 eV, where its cross-section for each volume is 8.5 μm² per μm³ and ε is 2.2 + 15i for the polarisation that absorbs most. By 5 eV that cross-section has risen further, to 42. The sphere's plasmon needs ε₁ near −3.5 and a small ε₂.", "From 5.12 eV to 6.64 eV, ε₁ is negative for one polarisation and positive for another, and that is the widest of several such stretches. But to count as hyperbolic it has to be larger in size than ε₂ in both, and no such range is 0.05 eV wide. Within that stretch it comes nearest at 5.43 eV, where ε is 0.97 + 12i across c and −0.85 + 10i along c.", "The order of its spins splits polarisations that the structure makes alike, so its contrast between polarisations and any hyperbolic range may owe something to that order, and aren't given as values.", "The remaining notes are on the crystal's structure and ground state.", "The crystal lies 360 meV per atom above another structure of this formula, a measured one (COD 9016422) in space group Fm-3m.", "In its magnetic order, a distortion strains the crystal by up to 1.1% and shifts atoms by up to 0.04 Å, which is averaged out in the structure that is given."]}, "run_times": {"this_property": ["r²SCAN single point with independent-particle optics (8 atoms, 1,344 k-points, 45 empty bands, spin-polarised): 33 min on 16 vCPUs (AMD EPYC)."]}}